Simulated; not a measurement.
{"formula": "Sr2MgAg4Sn3", "space_group": "P-4m2", "property": "Mössbauer parameters", "of": {"nucleus": "119Sn"}, "method": {"name": "r²SCAN", "program": "dft", "known_error": "In our tests its isomer shifts missed 27 measured ones by 0.12 mm/s on average, and its splittings were typically a quarter off, and too large for tin(II)."}, "notes": ["The parameters are for atoms at rest. Velocities are for the γ ray of 23.87 keV. The splitting has the sign of eQVzz, for the excited level's tabulated quadrupole moment Q of −132 mb (Stone, IAEA, INDC(NDS)-0833, 2021). A site's number counts its element's sites in the structure's order.", "The isomer shift is against CaSnO₃ or SnO₂, from the density at the nucleus by a straight line that is fitted to the measured shifts of 27 sites. How well it ranks similar crystals hasn't been tested.", "Spin–orbit coupling is left out, which can move the gradients at and beside Sn. In our tests it moved some heavy elements' by next to nothing, and Bi's in Bi₂Se₃ by over half."], "caution": "Some of these results are doubtful; see the notes after them.", "values": {"sites": {"Sn1": {"isomer_shift_mm_per_s": 1.85, "quadrupole_splitting_mm_per_s": -0.01}, "Sn2": {"isomer_shift_mm_per_s": 1.93, "quadrupole_splitting_mm_per_s": -0.3, "Vzz_1e21_V_per_m2": 3.68, "asymmetry": 0.01, "Vzz_axis": "along c (towards a neighbouring Ag)"}}, "mean_isomer_shift_mm_per_s": 1.91}, "structure": {"cell": {"a": 4.66, "c": 11.578}, "sites": [["Sr", "2g", 0, 0.5, 0.2616], ["Mg", "1a", 0, 0, 0], ["Ag", "1c", 0.5, 0.5, 0.5], ["Ag", "1d", 0, 0, 0.5], ["Ag", "2g", 0, 0.5, 0.8673], ["Sn", "1b", 0.5, 0.5, 0], ["Sn", "2g", 0, 0.5, 0.6336]], "relaxed_in": "r²SCAN", "starting_structure": "a calculated one from the Alexandria database"}, "ground_state": {"method": "r²SCAN", "program": "dft", "energy_above_hull_meV_per_atom": 42, "magnetic_order": "none"}, "notes_on_the_results": {"notes": ["At Sn1, a coarser mesh of k-points changes the quadrupole splitting by 0.01 mm/s.", "So its gradient, in 10²¹ V/m², isn't given as a value: Vzz = +0.090 along c and η = 0.", "By Löwdin's projections, Sn1's valence shell holds 1.55 s and 3.54 p electrons, of which the p orbital along the axis of Vzz holds 1.12 electrons, and the two across it 1.21 each on average; Sn2's valence shell holds 1.47 s and 3.27 p electrons, of which the p orbital along the axis of Vzz holds 1.04 electrons, and the two across it 1.11 each on average. These counts move charge from anions to cations, so they compare only between sites with like neighbours, and to about 0.03 electron. In our tests an imbalance of under 0.2 electron followed the gradient poorly. In a few test crystals an s electron was worth about +3.6 mm/s of shift, and a p electron −0.4."]}, "run_times": {"this_property": ["r²SCAN single point with electric field gradients, 2 runs (10 atoms): 17 s (768 k-points) and 30 s (1,568 k-points) on 16 vCPUs (AMD EPYC).", "r²SCAN single point (10 atoms, 384 k-points): 70 s on 4 vCPUs (AMD EPYC).", "Together these used 17 vCPU-minutes."]}}